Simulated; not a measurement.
{"formula": "GaNbO4", "space_group": "P2/c", "property": "vacancy", "of": {"defect": "O vacancy", "site": ["O", "4g", 0.2717, 0.3862, 0.4205], "charge": 0}, "method": {"name": "r²SCAN supercell, relaxed in a fixed cell", "program": "dft", "known_error": "In 25 pure metals the vacancy's energy was 0.3 eV from the measured one on average and up to 1.1 eV off, and O's in twelve oxides 0.8 eV and up to 1.9; no alloy or metallic compound was checked, and of magnetic compounds only two oxides, whose O vacancies were 0.3 and 0.9 eV too high."}, "notes": ["It is in a supercell of 96 atoms that repeats every 10.8 Å.", "In the compound the chemical potential of O is at most its element's, and wherever it is lower, the vacancy costs less by as much.", "Only the neutral defect was calculated, though in a crystal with a gap a charged one may cost less.", "An element's sites are numbered in the order in which the structure lists them.", "The remaining notes are on the crystal's structure and ground state.", "In a wide-gap oxide of Ti, V, Nb, Ta, Mo or W, the gap in r²SCAN is typically 0 to 15% below the measured edge of absorption, by our tests."], "values": {"formation_energy_with_its_atom_put_in_its_element_eV": 5.33, "the_same_with_no_atom_moved_eV": 5.83, "element_as": "O₂ molecules", "change_of_net_moment_muB": 0.0}, "structure": {"cell": {"a": 4.612, "b": 5.575, "c": 4.95, "beta": 90.89}, "sites": [["Ga", "2e", 0, 0.1657, 0.25], ["Nb", "2f", 0.5, 0.6849, 0.25], ["O", "4g", 0.2287, 0.1135, 0.9224], ["O", "4g", 0.2717, 0.3862, 0.4205]], "relaxed_in": "r²SCAN", "starting_structure": "a calculated one from the Alexandria database"}, "ground_state": {"method": "r²SCAN", "program": "dft", "energy_above_hull_meV_per_atom": 0, "magnetic_order": "none"}, "notes_on_the_results": {"notes": ["Of the sites that DFT relaxed, the cheapest is O2.", "Relaxing moves the nearest atoms: 1 Ga by 0.61 Å inwards; 2 Nb by 0.11 Å outwards on average. The distances that shorten by 0.4 Å or more, to under 3.6 Å, are 1 Ga–Nb from 3.70 to 3.21 Å, 1 Ga–O from 3.69 to 3.27 Å and 1 Ga–O from 4.24 to 3.59 Å.", "The crystal's gap in r²SCAN is 3.59 eV, and the vacancy leaves 2.0 electrons in it, about 1.4 eV above the valence band.", "A learned potential (PET-OMat) gave DFT its first guesses, and found no other low minimum by pushing the atoms around this vacancy. From the undistorted crystal, DFT reached the same energy. Also relaxed: O1, 0.32 eV higher (its largest move is Ga's 0.72 Å, its shortest new contact is Ga–O at 2.72 Å and its highest filled level lies about 1.5 eV above the valence band)."]}, "run_times": {"this_property": ["The learned potential PET-OMat, relaxations of a supercell with a vacancy (95 atoms, 2 defect positions): 2.0 min on 16 vCPUs (AMD EPYC).", "r²SCAN relaxation in a fixed cell, 5 runs (9 k-points): from 62 s (96 atoms, 6 steps) to 3.8 min (95 atoms, 13 steps) on 16 vCPUs (Intel Xeon), summing to 11 min.", "r²SCAN single point, 11 runs (95 atoms): from 32 s (9 k-points) to 1.9 min (9 k-points, spin-polarised) on 16 vCPUs (Intel Xeon), summing to 14 min.", "r²SCAN single point, 2 runs (12 atoms): 9 s (72 k-points) and 12 s (128 k-points) on 4 vCPUs (Intel Xeon).", "Together these used 7.3 vCPU-hours.", "Its runs, timed or not, include those on the perfect crystal, but not any shared ones behind its element's energy."]}}